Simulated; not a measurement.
{"material": "amorphous SiO₂/largely crystalline HfO₂ with an oxide layer of 75% Ta and 25% Pr", "family": "dipole layers between amorphous silica and largely crystalline hafnia", "design": {"dopant": "Pr", "codopant": "Ta", "share": 75}, "added_cations_1e14_per_cm2": {"Pr": 1.81, "Ta": 5.44}, "method": "Learned potentials made this structure. NEP89 quenched the two films, and PET-MAD relaxed them, and then, with every mass set to 25 u, melted the middle of the stack at 5000 K, held it at 3200 K for 4.5 ps, cooled it to 1400 K in 9 ps and then to 100 K, and relaxed it. r²SCAN in our DFT code at 500 eV (PAW, Γ point, dipole correction) then relaxed it for up to 12 steps, towards 0.12 eV/Å. Atoms tagged 0 stayed where the potentials put them, and those tagged 2 moved as one body. The undoped stacks' and crystalline oxides' values were calculated beforehand in our DFT code, with the same PAW files. A threshold shift is the vacuum step of a blank, which is the same stack with a layer of HfO₂, less this stack's. The learned potential is poor for open 4f shells, so it melted La in place of Pr, and only the DFT relaxation tells the two apart. There Pr is trivalent, with its 4f electrons held in the core, so their levels are left out of the gap.", "check_against_measurements": "This method missed its check: for six elements, differences between mean shifts were 0.32 V off, where 0.25 was allowed and predicting no change gives 0.44. That supports a large change's direction, and not its size. The other quantities are unchecked. No measured shift was compared for Pr.", "limits": "There is no silicon channel, gate metal or fixed charge, and the layer was put at the interface by hand. The potentials have no explicit long-range electrostatics. PET-MAD's energies favour large dipoles more than r²SCAN's do, so it probably exaggerates differences between layers. The slab's free faces can set its gap. The melt's height is fixed by an assumed volume for each oxide, which the added thickness mostly repeats.", "note": "This is one small glass. Its step scatters from glass to glass by 0.6 to 1.2 V, depending on the layer, so only the mean of many is a prediction. A state's shares are as our DFT code divides it among the atoms, and another division would give other shares.", "caution": "Some of these results are doubtful; see the notes after them.", "zero_of_the_shifts": "The blank only adds HfO₂ to HfO₂, which should shift nothing, yet its vacuum step lies 0.26 ± 0.05 V from that of the stack with no layer, for an unknown cause. So the zero of these shifts is unsure by about that much, and those from the blank were mostly more negative than the measured ones. This layer's mean shift is negative from the blank and positive from the stack with no layer, so the calculation doesn't show which way it moves a threshold.", "threshold_shift_of_all_cells_V": {"mean": -0.26, "standard_error": 0.074, "cells": 127, "mean_from_the_stack_with_no_layer": 0.009}, "r2SCAN": {"vacuum_step_hafnia_less_silica_eV": -1.665, "slab_gap_eV": 4.171, "highest_filled_state_shares": {"O": 0.94, "Si": 0.0, "Hf": 0.05, "Pr": 0.0, "Ta": 0.0}, "lowest_empty_state_shares": {"O": 0.42, "Si": 0.0, "Hf": 0.14, "Pr": 0.11, "Ta": 0.33}, "threshold_shift_V": 0.61, "largest_force_left_eV_per_angstrom": 0.332, "dopants": {"Pr": {"effective_coordination_number": 6.02, "oxygen_bond_angstrom": 2.403, "share_of_its_oxygens_on_Si": 0.18, "share_of_its_oxygens_on_Hf": 0.91}, "Ta": {"effective_coordination_number": 5.04, "oxygen_bond_angstrom": 1.938, "share_of_its_oxygens_on_Si": 0.23, "share_of_its_oxygens_on_Hf": 0.74}}, "Si_O_Si_bridges": 43, "oxygens_on_one_Si": 10, "O_O_bonds": 0}, "structure_from_the_learned_potentials": {"cell_angstrom": [10.5, 10.5, 30.0], "elements": "O Si O O O Si Si Si Si O O Si O O Si O O Si O O O Si O O O O O Si Si Si O O O O O Si O Si O Si O O O Si Si O O O Si Si O O Si O Si O O O O O O Si O O Si O O O O O O Si Hf O O Hf O Hf O Hf O O Hf O Hf O O O O O Hf Hf Hf O O Hf O O O Hf O Hf O Hf O O O O Hf Hf Hf Hf O Hf O O O Hf O O O O O Hf O Hf O O O O Hf O O O O Hf O O O O O Hf O O O O O O O Pr O O Ta Ta O Ta O O O O O O Pr O O O O Ta Ta Ta", "tags": "00010110100001111010110111100011010001011100000110011110100001100101011122221121112222111111222122112222111122111222211221212211111221112122221111111111111111111111111111", "positions_angstrom": [[9.705, 2.914, 5.445], [5.353, 4.503, 6.856], [2.316, 9.972, 5.97], [7.496, 3.933, 11.239], [0.91, 6.389, 7.785], [6.581, 6.979, 12.605], [5.284, 1.898, 14.236], [0.956, 6.766, 6.186], [5.52, 9.559, 13.022], [6.154, 0.969, 8.051], [7.594, 1.298, 5.883], [10.492, 2.656, 8.595], [0.578, 3.699, 7.5], [6.658, 7.044, 10.939], [6.035, 4.051, 11.988], [1.462, 6.653, 10.444], [2.278, 10.0, 10.357], [9.18, 1.547, 6.221], [5.708, 10.116, 10.031], [6.654, 5.392, 6.476], [0.524, 4.715, 12.411], [2.68, 9.673, 11.916], [1.204, 1.643, 8.973], [2.324, 8.157, 12.342], [7.794, 9.657, 14.942], [5.707, 2.73, 12.898], [9.648, 3.685, 14.47], [7.882, 5.614, 7.482], [3.874, 9.891, 6.506], [2.011, 6.292, 8.971], [9.568, 8.3, 16.187], [8.923, 6.068, 10.328], [5.508, 2.968, 6.339], [5.458, 7.945, 13.355], [10.183, 0.298, 5.872], [0.75, 9.684, 6.435], [4.953, 0.424, 5.803], [7.891, 7.268, 9.823], [9.308, 1.839, 7.82], [4.108, 3.799, 9.538], [10.315, 0.182, 10.387], [4.772, 4.202, 10.991], [0.666, 5.363, 5.363], [6.073, 1.426, 6.485], [3.725, 6.947, 6.668], [9.153, 5.271, 6.637], [5.13, 4.514, 8.477], [2.68, 4.635, 9.34], [0.066, 3.334, 13.17], [10.303, 4.247, 6.178], [4.221, 5.457, 6.211], [9.805, 3.513, 9.809], [1.074, 0.081, 9.415], [7.967, 0.93, 10.802], [8.516, 4.472, 10.088], [3.804, 10.355, 8.07], [9.837, 2.306, 12.143], [2.442, 7.147, 5.732], [4.506, 8.368, 6.431], [0.769, 9.697, 8.068], [0.193, 8.203, 5.969], [7.193, 10.017, 10.673], [6.9, 9.586, 12.195], [7.91, 7.113, 8.132], [4.909, 0.551, 9.02], [4.266, 9.866, 12.072], [7.689, 4.542, 8.703], [4.259, 2.092, 9.467], [3.37, 6.848, 8.265], [2.085, 0.217, 12.983], [8.132, 8.87, 9.979], [9.434, 0.869, 11.543], [0.854, 6.448, 24.198], [0.846, 2.445, 22.63], [0.854, 4.971, 22.814], [4.352, 1.194, 24.211], [1.382, 2.601, 13.747], [0.876, 9.23, 16.704], [2.604, 5.297, 24.631], [0.654, 2.618, 20.419], [0.023, 7.256, 13.395], [3.927, 0.81, 19.045], [6.102, 3.857, 23.104], [6.104, 0.045, 24.637], [0.85, 1.19, 24.21], [7.85, 10.224, 22.816], [9.788, 9.017, 21.002], [0.107, 3.498, 18.673], [4.249, 8.476, 18.566], [1.972, 7.603, 16.334], [4.453, 10.222, 17.586], [4.47, 2.217, 20.373], [7.852, 6.446, 24.201], [4.349, 7.694, 22.623], [0.852, 10.226, 22.809], [0.18, 3.52, 16.657], [2.601, 2.487, 24.585], [7.847, 2.447, 22.625], [9.42, 1.198, 20.51], [9.375, 8.946, 14.071], [6.105, 7.737, 24.578], [7.851, 1.195, 24.209], [4.353, 10.222, 22.822], [2.602, 3.855, 23.109], [9.53, 3.723, 21.04], [2.802, 10.297, 16.357], [2.593, 3.402, 20.656], [5.944, 0.849, 20.75], [6.102, 9.108, 23.106], [9.601, 9.111, 23.095], [7.945, 8.061, 20.361], [3.367, 4.857, 18.775], [0.559, 10.043, 14.911], [4.353, 6.441, 24.206], [2.596, 7.74, 24.576], [9.594, 2.491, 24.587], [7.848, 7.696, 22.616], [0.901, 7.469, 20.507], [2.415, 6.262, 20.026], [9.603, 5.302, 24.628], [4.351, 4.97, 22.815], [1.238, 0.836, 19.72], [9.602, 7.742, 24.566], [4.204, 7.739, 20.438], [4.349, 2.443, 22.626], [2.601, 9.108, 23.101], [4.614, 3.409, 18.792], [3.969, 6.012, 17.011], [6.185, 8.674, 17.003], [2.477, 5.875, 13.985], [7.502, 1.907, 20.698], [9.603, 0.047, 24.626], [6.102, 5.295, 24.629], [9.474, 10.278, 12.7], [9.558, 6.616, 20.257], [7.99, 9.851, 16.847], [2.598, 0.045, 24.63], [6.289, 0.704, 17.276], [7.852, 4.974, 22.813], [0.854, 7.696, 22.612], [6.099, 2.488, 24.58], [9.6, 3.859, 23.11], [2.549, 8.744, 21.012], [10.028, 0.012, 17.62], [7.254, 6.882, 18.897], [6.659, 5.939, 16.464], [8.229, 9.552, 19.058], [6.178, 3.486, 21.006], [6.119, 2.695, 15.404], [8.58, 5.713, 15.059], [1.06, 1.871, 16.184], [7.496, 2.622, 18.809], [1.368, 6.483, 12.447], [2.272, 5.885, 15.87], [3.734, 1.897, 14.71], [5.712, 6.95, 17.641], [8.561, 1.348, 16.288], [5.557, 0.284, 14.105], [7.99, 7.273, 13.373], [8.571, 3.982, 16.882], [6.202, 5.396, 12.943], [0.382, 5.47, 15.931], [8.494, 4.796, 19.249], [6.045, 8.516, 20.939], [2.15, 4.344, 17.159], [4.914, 6.108, 19.373], [0.774, 8.644, 18.856], [7.27, 2.411, 16.899], [1.993, 1.067, 14.716], [10.218, 10.264, 19.478]]}, "structure_after_r2SCAN": {"cell_angstrom": [10.5, 10.5, 30.0], "elements": "O Si O O O Si Si Si Si O O Si O O Si O O Si O O O Si O O O O O Si Si Si O O O O O Si O Si O Si O O O Si Si O O O Si Si O O Si O Si O O O O O O Si O O Si O O O O O O Si Hf O O Hf O Hf O Hf O O Hf O Hf O O O O O Hf Hf Hf O O Hf O O O Hf O Hf O Hf O O O O Hf Hf Hf Hf O Hf O O O Hf O O O O O Hf O Hf O O O O Hf O O O O Hf O O O O O Hf O O O O O O O Pr O O Ta Ta O Ta O O O O O O Pr O O O O Ta Ta Ta", "tags": "00010110100001111010110111100011010001011100000110011110100001100101011122221121112222111111222122112222111122111222211221212211111221112122221111111111111111111111111111", "positions_angstrom": [[9.705, 2.914, 5.445], [5.353, 4.503, 6.856], [2.316, 9.972, 5.97], [7.466, 3.846, 11.209], [0.91, 6.389, 7.785], [6.484, 6.862, 12.495], [5.129, 1.767, 14.109], [0.956, 6.766, 6.186], [5.466, 9.478, 13.014], [6.154, 0.969, 8.051], [7.594, 1.298, 5.883], [10.492, 2.656, 8.595], [0.578, 3.699, 7.5], [6.541, 6.965, 10.838], [5.993, 3.944, 11.942], [1.413, 6.663, 10.397], [2.32, 10.002, 10.329], [9.18, 1.547, 6.221], [5.673, 10.12, 10.054], [6.654, 5.392, 6.476], [0.619, 4.553, 12.356], [2.586, 9.658, 11.915], [1.204, 1.643, 8.973], [2.254, 8.133, 12.332], [7.717, 9.191, 14.905], [5.647, 2.588, 12.794], [9.341, 3.543, 14.156], [7.882, 5.614, 7.482], [3.874, 9.891, 6.506], [2.011, 6.292, 8.971], [9.632, 7.621, 15.806], [8.873, 6.042, 10.363], [5.508, 2.968, 6.339], [5.398, 7.85, 13.259], [10.183, 0.298, 5.872], [0.75, 9.684, 6.435], [4.953, 0.424, 5.803], [7.842, 7.226, 9.815], [9.308, 1.839, 7.82], [4.087, 3.787, 9.51], [10.332, 0.022, 10.365], [4.73, 4.166, 10.969], [0.666, 5.363, 5.363], [6.073, 1.426, 6.485], [3.725, 6.947, 6.668], [9.153, 5.271, 6.637], [5.13, 4.514, 8.477], [2.668, 4.645, 9.335], [0.031, 3.226, 13.104], [10.303, 4.247, 6.178], [4.221, 5.457, 6.211], [9.797, 3.511, 9.806], [1.099, 0.068, 9.402], [7.993, 0.88, 10.762], [8.495, 4.446, 10.09], [3.804, 10.355, 8.07], [10.053, 2.138, 12.017], [2.442, 7.147, 5.732], [4.506, 8.368, 6.431], [0.769, 9.697, 8.068], [0.193, 8.203, 5.969], [7.167, 9.993, 10.674], [6.836, 9.556, 12.182], [7.91, 7.113, 8.132], [4.909, 0.551, 9.02], [4.163, 9.883, 12.173], [7.689, 4.542, 8.703], [4.24, 2.086, 9.44], [3.37, 6.848, 8.265], [1.842, 0.212, 12.884], [8.086, 8.818, 10.013], [9.463, 0.75, 11.494], [0.536, 5.995, 23.952], [0.528, 1.993, 22.383], [0.536, 4.518, 22.568], [4.034, 0.741, 23.964], [1.096, 2.58, 14.179], [0.616, 8.679, 16.486], [2.285, 4.844, 24.384], [0.376, 2.225, 20.103], [-0.044, 7.068, 13.196], [3.611, 0.356, 18.879], [5.783, 3.404, 22.858], [5.786, -0.408, 24.39], [0.532, 0.738, 23.963], [7.532, 9.771, 22.569], [9.485, 8.665, 20.752], [0.018, 3.205, 18.362], [4.004, 8.079, 18.341], [1.978, 7.258, 16.185], [4.29, 9.872, 17.416], [4.151, 1.789, 20.167], [7.534, 5.994, 23.954], [4.03, 7.242, 22.376], [0.534, 9.773, 22.562], [0.133, 3.143, 16.226], [2.282, 2.034, 24.338], [7.529, 1.994, 22.378], [9.062, 0.855, 20.051], [9.284, 8.706, 13.866], [5.786, 7.284, 24.331], [7.533, 0.742, 23.962], [4.035, 9.769, 22.575], [2.284, 3.402, 22.862], [9.21, 3.294, 20.75], [2.807, 9.996, 16.035], [2.278, 2.966, 20.5], [5.755, 0.517, 20.392], [5.784, 8.656, 22.859], [9.283, 8.658, 22.848], [7.656, 7.646, 20.15], [3.138, 4.468, 18.5], [0.468, 9.691, 14.777], [4.034, 5.989, 23.959], [2.278, 7.287, 24.329], [9.276, 2.038, 24.34], [7.53, 7.244, 22.369], [0.659, 7.081, 20.267], [2.116, 5.844, 19.74], [9.285, 4.849, 24.382], [4.033, 4.518, 22.568], [0.923, 0.423, 19.444], [9.284, 7.289, 24.319], [3.922, 7.319, 20.185], [4.03, 1.99, 22.379], [2.282, 8.655, 22.854], [4.272, 2.957, 18.581], [3.889, 5.576, 16.78], [5.923, 8.398, 16.862], [2.579, 5.745, 13.755], [7.218, 1.702, 20.389], [9.285, -0.406, 24.38], [5.784, 4.842, 24.382], [9.348, 10.206, 12.682], [9.31, 6.268, 20.089], [7.619, 9.688, 16.74], [2.279, -0.408, 24.383], [6.062, 0.505, 17.109], [7.533, 4.521, 22.566], [0.536, 7.243, 22.365], [5.781, 2.035, 24.333], [9.282, 3.406, 22.863], [2.258, 8.328, 20.77], [9.684, -0.507, 17.315], [7.016, 6.433, 18.715], [6.559, 5.739, 16.221], [7.926, 9.091, 18.798], [5.792, 3.117, 20.797], [5.842, 2.623, 15.311], [8.538, 5.594, 14.873], [0.914, 1.346, 16.289], [7.184, 2.565, 18.542], [1.385, 6.383, 12.328], [2.225, 5.56, 15.598], [3.559, 1.7, 14.466], [5.519, 6.604, 17.436], [8.32, 1.098, 16.063], [5.58, 0.186, 14.123], [7.938, 7.128, 13.157], [8.504, 3.716, 16.588], [6.13, 5.291, 12.89], [0.36, 5.148, 15.571], [8.53, 4.499, 18.868], [5.748, 8.107, 20.701], [2.05, 3.951, 16.808], [4.659, 5.711, 19.15], [0.505, 8.23, 18.604], [7.111, 2.276, 16.651], [1.885, 0.736, 14.761], [9.902, 9.852, 19.191]]}, "notes_on_the_results": {"known_limit": "Where our DFT code holds a lanthanide's 4f shell in the core, it uses pslibrary's PAW files with an added f projector. That projector was set by agreement with VASP, so a repeat in VASP isn't wholly independent. "}, "run_times": ["melt and quench of 2 cells with the learned potential PET-MAD, 64 runs (170 atoms): 3,091 to 5,997 s each on 4 vCPUs (AMD EPYC, Intel Xeon).", "r²SCAN relaxation in our DFT code, 128 runs (170 atoms): 136 to 836 s each on 16 vCPUs (AMD EPYC, Intel Xeon).", "HSE06 single point in our DFT code, 4 runs (170 atoms): 491 to 578 s each on 16 vCPUs (AMD EPYC)."]}